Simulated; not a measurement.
{"material": "amorphous SiO₂/largely crystalline HfO₂ with an oxide layer of 50% Mg and 50% V, at 3.6×10¹⁴ cations/cm²", "family": "thinner and thicker dipole layers between amorphous silica and largely crystalline hafnia", "design": {"dopant": "V", "codopant": "Mg", "share": 50, "cations": 4}, "added_cations_1e14_per_cm2": {"Mg": 1.81, "V": 1.81}, "method": "Learned potentials made this structure. NEP89 quenched the two films, and PET-MAD relaxed them, and then, with every mass set to 25 u, melted the middle of the stack at 5000 K, held it at 3200 K for 4.5 ps, cooled it to 1400 K in 9 ps and then to 100 K, and relaxed it. r²SCAN at 500 eV (PAW, Γ point, dipole correction) then relaxed it for up to 12 steps, towards 0.12 eV/Å. Atoms tagged 0 stayed where the potentials put them, and those tagged 2 moved as one body. The undoped stacks' and crystalline oxides' values were calculated beforehand in the DFT code, with the same PAW files. A threshold shift is the vacuum step of a blank, which is the same stack with a layer of HfO₂, less this stack's. The blank's layer has as many cations as this one. What HSE06 adds to the blank is taken from a blank with eight. No cell was tested for whether bonds still join the silica to the hafnia.", "check_against_measurements": "At this dose the method failed its check. With La, Al and Y, mean shifts from the blank were 0.165 V off, where predicting no shift gives 0.166, though the three came out in the measured order. From the stack with no layer, which wasn't the check's zero, they were 0.05 V off. The measured values were interpolated or scaled from other doses, and the other elements and quantities are unchecked at this one. Measured with Mg alone, in other stacks: −0.2 V (Ritzenthaler et al., ICICDT 2015) and −0.5 V (Sato et al., VLSI Symposium 2008), both at unknown doses. No measured shift was compared for V.", "limits": "There is no silicon channel, gate metal or fixed charge, and the layer was put at the interface by hand. The potentials have no explicit long-range electrostatics. PET-MAD's energies favour large dipoles more than r²SCAN's do, so it probably exaggerates differences between layers. The slab's free faces can set its gap. The melt's height is fixed by an assumed volume for each oxide, which the added thickness mostly repeats.", "note": "This is one small glass. Its step scatters from glass to glass by 0.6 to 1.2 V, depending on the layer, so only the mean of many is a prediction. A state's shares are as the DFT code divides it among the atoms, and another division would give other shares.", "zero_of_the_shifts": "The blank only adds HfO₂ to HfO₂, which should shift nothing, yet its vacuum step lies 0.21 ± 0.05 V from that of the stack with no layer, for an unknown cause. So the zero of these shifts is unsure by about that much, and those from the blank were mostly more negative than the measured ones. This layer's mean shift is negative from the blank and positive from the stack with no layer, so the calculation doesn't show which way it moves a threshold.", "threshold_shift_of_all_cells_V": {"mean": -0.188, "standard_error": 0.069, "cells": 125, "mean_from_the_stack_with_no_layer": 0.022}, "r2SCAN": {"vacuum_step_hafnia_less_silica_eV": -0.709, "slab_gap_eV": 1.268, "highest_filled_state_shares": {"Si": 0.01, "O": 0.94, "Hf": 0.05, "Mg": 0.0, "V": 0.0}, "lowest_empty_state_shares": {"Si": 0.01, "O": 0.29, "Hf": 0.01, "Mg": 0.0, "V": 0.69}, "threshold_shift_V": -0.732, "largest_force_left_eV_per_angstrom": 0.114, "dopants": {"Mg": {"effective_coordination_number": 4.46, "oxygen_bond_angstrom": 2.082, "share_of_its_oxygens_on_Si": 0.22, "share_of_its_oxygens_on_Hf": 0.78}, "V": {"effective_coordination_number": 3.9, "oxygen_bond_angstrom": 1.704, "share_of_its_oxygens_on_Si": 0.38, "share_of_its_oxygens_on_Hf": 0.62}}, "Si_O_Si_bridges": 42, "oxygens_on_one_Si": 12, "O_O_bonds": 0}, "structure_from_the_learned_potentials": {"cell_angstrom": [10.5, 10.5, 28.0], "elements": "Si Si Si O O Si O Si O O O O O Si O Si O Si O O O Si O O Si O O O O O Si Si Si O Si Si O Si O O O O Si O Si O O O O O Si Si O O O Si Si O O O Si O O Si O O O O O O O O O O Hf O Hf Hf Hf O O Hf O O O O O O Hf Hf O Hf Hf O O Hf Hf O O Hf Hf Hf O O O Hf O Hf O Hf Hf O O O O O Hf O O Hf O O O O O O O O O O Hf O O O O O Hf O O Hf O O O Hf Mg O O O O V V Mg O O O", "tags": "01111111100001010101110111110010001100111110011111000000000100001001011121112222112112211221212212122121211122121112112211112121121122212122222111111111111", "positions_angstrom": [[6.223, 4.49, 6.612], [6.324, 4.272, 9.69], [8.585, 2.751, 10.636], [6.167, 9.621, 13.387], [2.178, 7.642, 14.49], [1.97, 5.658, 10.58], [0.926, 5.082, 9.455], [2.717, 8.744, 15.575], [1.564, 5.583, 12.182], [4.187, 0.811, 5.961], [7.568, 8.087, 6.063], [6.368, 3.982, 8.14], [7.666, 4.291, 5.864], [6.891, 9.252, 11.97], [9.73, 7.758, 7.544], [3.22, 10.488, 11.674], [4.166, 2.169, 8.156], [7.851, 2.713, 13.66], [9.373, 4.705, 7.799], [8.486, 2.398, 12.201], [9.072, 2.356, 14.726], [4.713, 8.867, 13.619], [4.89, 8.663, 6.417], [3.944, 9.623, 14.836], [9.094, 7.534, 11.479], [5.889, 5.805, 9.878], [8.264, 7.035, 10.198], [6.978, 10.443, 10.914], [3.679, 10.112, 8.255], [10.27, 10.38, 7.272], [7.476, 0.185, 9.384], [9.988, 9.17, 8.286], [6.169, 7.696, 6.872], [6.127, 0.39, 8.437], [6.661, 7.189, 9.922], [4.366, 4.136, 11.499], [9.416, 6.224, 5.515], [9.2, 7.764, 6.01], [10.061, 3.164, 10.197], [3.387, 4.917, 10.47], [5.38, 4.994, 12.433], [0.05, 8.017, 11.131], [1.38, 8.529, 10.356], [8.571, 9.499, 8.963], [10.389, 3.931, 8.811], [6.122, 8.047, 11.188], [8.191, 1.619, 9.544], [7.759, 4.102, 10.378], [2.312, 7.23, 10.262], [8.374, 8.713, 12.326], [9.216, 4.729, 6.168], [3.746, 9.859, 6.635], [6.428, 7.874, 8.496], [5.076, 3.48, 6.007], [2.205, 9.547, 6.094], [0.645, 10.102, 5.939], [0.906, 2.618, 6.269], [0.977, 9.071, 8.906], [0.717, 1.18, 5.467], [5.322, 3.285, 10.484], [3.995, 2.358, 6.535], [5.842, 6.102, 6.574], [2.51, 2.918, 6.143], [4.596, 0.791, 8.918], [4.164, 0.7, 10.514], [0.59, 2.769, 7.889], [10.373, 3.712, 5.592], [1.88, 9.871, 11.05], [10.183, 8.895, 5.244], [6.08, 9.784, 16.676], [3.95, 9.132, 12.24], [7.771, 6.927, 14.836], [9.754, 4.521, 20.934], [7.067, 1.707, 16.643], [0.417, 9.83, 17.616], [3.335, 8.023, 16.831], [1.005, 0.386, 21.227], [6.254, 8.294, 22.324], [2.75, 3.047, 22.326], [6.254, 9.768, 20.935], [1.569, 9.817, 16.029], [2.931, 1.739, 18.722], [6.254, 1.795, 20.742], [1.366, 0.385, 18.984], [8.098, 6.021, 19.178], [4.502, 1.751, 22.699], [1.004, 1.756, 22.7], [4.04, 2.18, 15.502], [6.345, 1.973, 18.614], [9.754, 3.049, 22.327], [2.755, 9.771, 20.941], [0.963, 4.481, 17.031], [6.251, 3.046, 22.326], [1.04, 8.124, 18.453], [1.004, 7.004, 22.7], [9.757, 8.298, 22.328], [5.882, 9.238, 18.693], [2.754, 1.798, 20.741], [2.594, 5.499, 16.891], [4.504, 0.384, 21.226], [4.502, 5.632, 21.22], [7.576, 8.528, 16.202], [6.257, 7.044, 20.737], [4.496, 5.681, 19.03], [8.0, 1.751, 22.698], [1.964, 5.711, 14.102], [6.666, 7.551, 17.692], [2.797, 2.489, 14.079], [8.005, 7.001, 22.693], [1.003, 5.637, 21.224], [9.851, 6.795, 18.569], [1.0, 4.198, 22.753], [10.411, 5.822, 14.67], [4.646, 0.5, 19.043], [5.799, 5.096, 16.326], [4.502, 4.192, 22.748], [6.347, 5.502, 18.261], [1.045, 5.639, 19.017], [9.76, 1.8, 20.743], [2.755, 8.296, 22.326], [7.135, 3.703, 18.53], [5.082, 7.378, 14.071], [6.498, 2.006, 13.985], [8.391, 10.193, 15.283], [8.002, 4.193, 22.749], [9.747, 5.474, 17.111], [9.756, 9.77, 20.94], [9.221, 8.522, 17.379], [7.449, 0.258, 19.048], [6.253, 4.518, 20.934], [2.909, 7.024, 18.516], [7.734, 4.398, 13.963], [4.505, 6.999, 22.693], [2.753, 7.048, 20.74], [9.765, 7.05, 20.74], [1.66, 2.828, 17.755], [8.003, 5.633, 21.222], [4.266, 8.375, 19.154], [2.751, 4.52, 20.938], [8.004, 0.382, 21.227], [4.506, 9.441, 22.751], [8.003, 9.442, 22.752], [1.006, 9.446, 22.756], [5.628, 5.524, 14.317], [4.073, 4.032, 16.546], [9.771, 1.061, 17.134], [1.441, 3.79, 14.978], [4.506, 2.864, 18.13], [2.758, 0.852, 12.952], [8.581, 1.228, 15.985], [8.855, 5.806, 14.11], [5.573, 0.907, 15.361], [3.427, 3.278, 12.449], [9.102, 6.241, 12.482], [3.765, 4.877, 14.564]]}, "structure_after_r2SCAN": {"cell_angstrom": [10.5, 10.5, 28.0], "elements": "Si Si Si O O Si O Si O O O O O Si O Si O Si O O O Si O O Si O O O O O Si Si Si O Si Si O Si O O O O Si O Si O O O O O Si Si O O O Si Si O O O Si O O Si O O O O O O O O O O Hf O Hf Hf Hf O O Hf O O O O O O Hf Hf O Hf Hf O O Hf Hf O O Hf Hf Hf O O O Hf O Hf O Hf Hf O O O O O Hf O O Hf O O O O O O O O O O Hf O O O O O Hf O O Hf O O O Hf Mg O O O O V V Mg O O O", "tags": "01111111100001010101110111110010001100111110011111000000000100001001011121112222112112211221212212122121211122121112112211112121121122212122222111111111111", "positions_angstrom": [[6.223, 4.49, 6.612], [6.32, 4.203, 9.698], [8.602, 2.678, 10.63], [6.195, 9.364, 13.399], [2.181, 7.325, 14.533], [2.003, 5.598, 10.55], [0.931, 5.064, 9.437], [2.798, 8.403, 15.591], [1.587, 5.481, 12.143], [4.187, 0.811, 5.961], [7.568, 8.087, 6.063], [6.368, 3.982, 8.14], [7.666, 4.291, 5.864], [6.938, 9.133, 11.958], [9.73, 7.758, 7.544], [3.268, 10.356, 11.666], [4.166, 2.169, 8.156], [7.899, 2.399, 13.62], [9.373, 4.705, 7.799], [8.574, 2.202, 12.159], [9.085, 1.974, 14.689], [4.726, 8.598, 13.545], [4.89, 8.663, 6.417], [3.965, 9.303, 14.798], [9.111, 7.397, 11.385], [5.9, 5.738, 9.892], [8.292, 6.973, 10.069], [6.979, 10.36, 10.93], [3.679, 10.112, 8.255], [10.27, 10.38, 7.272], [7.46, 0.151, 9.398], [9.988, 9.17, 8.286], [6.169, 7.696, 6.872], [6.127, 0.39, 8.437], [6.678, 7.116, 9.88], [4.316, 3.937, 11.42], [9.416, 6.224, 5.515], [9.2, 7.764, 6.01], [10.053, 3.157, 10.184], [3.405, 4.831, 10.418], [5.374, 4.691, 12.399], [0.089, 7.844, 11.08], [1.398, 8.444, 10.324], [8.571, 9.499, 8.963], [10.389, 3.931, 8.811], [6.173, 7.936, 11.175], [8.19, 1.575, 9.527], [7.723, 4.008, 10.443], [2.355, 7.163, 10.204], [8.435, 8.591, 12.25], [9.216, 4.729, 6.168], [3.746, 9.859, 6.635], [6.428, 7.874, 8.496], [5.076, 3.48, 6.007], [2.205, 9.547, 6.094], [0.645, 10.102, 5.939], [0.906, 2.618, 6.269], [0.977, 9.071, 8.906], [0.717, 1.18, 5.467], [5.3, 3.153, 10.379], [3.995, 2.358, 6.535], [5.842, 6.102, 6.574], [2.51, 2.918, 6.143], [4.596, 0.791, 8.918], [4.17, 0.624, 10.51], [0.59, 2.769, 7.889], [10.373, 3.712, 5.592], [1.902, 9.754, 11.075], [10.183, 8.895, 5.244], [6.108, 9.337, 16.574], [4.008, 8.981, 12.17], [7.663, 6.608, 14.691], [9.763, 3.936, 20.831], [7.094, 1.209, 16.548], [0.397, 9.342, 17.568], [3.469, 7.658, 16.814], [1.014, -0.199, 21.124], [6.263, 7.71, 22.22], [2.759, 2.463, 22.223], [6.263, 9.184, 20.831], [1.651, 9.456, 16.082], [2.937, 1.171, 18.618], [6.262, 1.211, 20.638], [1.338, -0.136, 18.94], [8.139, 5.473, 19.062], [4.511, 1.166, 22.596], [1.012, 1.172, 22.596], [4.112, 1.904, 15.418], [6.347, 1.466, 18.533], [9.762, 2.465, 22.223], [2.764, 9.186, 20.837], [1.017, 4.028, 17.036], [6.259, 2.462, 22.222], [1.081, 7.613, 18.336], [1.013, 6.42, 22.596], [9.766, 7.714, 22.225], [5.892, 8.727, 18.586], [2.763, 1.214, 20.637], [2.629, 5.085, 16.824], [4.512, -0.2, 21.122], [4.51, 5.048, 21.116], [7.609, 8.13, 16.126], [6.266, 6.46, 20.634], [4.501, 5.125, 18.903], [8.008, 1.167, 22.594], [1.916, 5.434, 14.078], [6.707, 7.076, 17.584], [2.86, 2.349, 14.036], [8.013, 6.417, 22.59], [1.012, 5.053, 21.12], [9.864, 6.303, 18.464], [1.008, 3.614, 22.649], [10.314, 5.614, 14.498], [4.637, -0.063, 18.918], [5.789, 4.693, 16.239], [4.511, 3.608, 22.644], [6.374, 5.039, 18.174], [1.034, 5.095, 18.93], [9.768, 1.216, 20.639], [2.763, 7.712, 22.223], [7.112, 3.201, 18.37], [5.016, 7.074, 13.934], [6.538, 1.673, 13.864], [8.494, 9.755, 15.206], [8.011, 3.609, 22.645], [9.828, 5.068, 16.942], [9.765, 9.186, 20.836], [9.234, 8.049, 17.334], [7.455, -0.293, 18.943], [6.262, 3.933, 20.831], [2.96, 6.566, 18.45], [7.765, 4.076, 13.895], [4.514, 6.415, 22.589], [2.761, 6.463, 20.636], [9.773, 6.466, 20.637], [1.751, 2.31, 17.595], [8.011, 5.048, 21.118], [4.339, 7.809, 19.184], [2.759, 3.936, 20.834], [8.012, -0.202, 21.123], [4.515, 8.856, 22.648], [8.011, 8.858, 22.648], [1.015, 8.862, 22.653], [5.574, 5.23, 14.27], [4.115, 3.614, 16.593], [9.798, 0.622, 17.094], [1.388, 3.532, 14.913], [4.513, 2.325, 18.092], [2.855, 0.665, 12.988], [8.634, 0.795, 15.919], [8.785, 5.545, 13.925], [5.592, 0.562, 15.218], [3.32, 3.059, 12.278], [8.999, 6.044, 12.311], [3.717, 4.515, 14.459]]}, "run_times": ["melt and quench of 2 cells with the learned potential PET-MAD, 64 runs (155 atoms): 1,816 to 5,618 s each on 4 vCPUs (AMD EPYC, Intel Xeon).", "r²SCAN relaxation, 128 runs (155 atoms): 90 to 798 s each on 16 vCPUs (AMD EPYC, Intel Xeon).", "HSE06 single point, 4 runs (155 atoms): 434 to 780 s each on 16 vCPUs (AMD EPYC)."]}